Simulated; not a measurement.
{"formula": "HgZnSe2", "space_group": "Pmn2_1", "property": "Seebeck coefficient against doping and temperature", "of": {"carriers": "electrons"}, "method": {"name": "Boltzmann equation at a constant relaxation time, on r²SCAN's bands with spin–orbit coupling and without rVV10", "program": "The DFT code and BoltzTraP2 26.3.1", "known_error": "In our tests on 18 doped crystals with gaps under 1 eV in r²SCAN, it missed 76 measured coefficients by 24 μV/K in the median, and nine in ten by under 100."}, "notes": ["BoltzTraP2 interpolated the bands from 136 k-points that symmetry leaves distinct, and misses further points near the edges by about 1 meV.", "The undoped values hang on the gap, and the coefficient above all on the assumption that electrons and holes have the same relaxation time. At 300 K they hold only for a perfect crystal, since a real one's defects can outnumber so few carriers.", "Each mass is that of one parabolic band with as many electrons and the same conductivity or Seebeck coefficient. Those are of the electrons alone, and count the undoped crystal's own among them.", "The values without an axis are for grains of all orientations side by side.", "While one sign of carrier conducts, the coefficient depends on how the relaxation time changes with energy, and not on its length. The second set of values has scattering in proportion to the density of states, which in doped crystals missed measurements by more, nearly always falling short, and sometimes had the wrong sign.", "The highest power factor is sought among the dopings of 10¹⁷ to 10²¹ per cm³ that give the coefficient the carriers' own sign, and leave the Fermi level within 0.5 eV of the gap.", "Doping only moves the Fermi level in the static crystal's bands, which is crude at 10²¹ per cm³. Phonon drag and polarons are left out, and whether the crystal can be so doped or so heated isn't calculated."], "caution": "Some of these results are doubtful; see the notes after them.", "values": {"net_doping_per_cm3": [1e+18, 1e+19, 1e+20, 1e+21], "seebeck_coefficient_microvolt_per_K": {"300 K": [-146, -48, null, null], "600 K": [-220, -94, null, null], "900 K": [-176, -134, null, null]}, "seebeck_coefficient_with_scattering_by_density_of_states_microvolt_per_K": {"300 K": [-91, -12, null, null], "600 K": [-160, -34, null, null], "900 K": [-151, -61, null, null]}, "seebeck_coefficient_by_axis_microvolt_per_K": {"a": {"300 K": [-142, -45, null, null], "600 K": [-207, -90, null, null], "900 K": [-134, -127, null, null]}, "b": {"300 K": [-148, -50, null, null], "600 K": [-229, -97, null, null], "900 K": [-208, -139, null, null]}, "c": {"300 K": [-148, -49, null, null], "600 K": [-229, -97, null, null], "900 K": [-199, -137, null, null]}}, "conductivity_over_relaxation_time_1e18_per_ohm_m_s": {"300 K": [0.41, 2.8, null, null], "600 K": [0.38, 2.7, null, null], "900 K": [0.73, 2.5, null, null]}, "conductivity_over_relaxation_time_by_axis_1e18_per_ohm_m_s": {"a": {"300 K": [0.5, 3.2, null, null], "600 K": [0.45, 3.0, null, null], "900 K": [0.89, 2.8, null, null]}, "b": {"300 K": [0.38, 2.7, null, null], "600 K": [0.35, 2.6, null, null], "900 K": [0.67, 2.4, null, null]}, "c": {"300 K": [0.35, 2.5, null, null], "600 K": [0.33, 2.4, null, null], "900 K": [0.63, 2.3, null, null]}}, "undoped_seebeck_coefficient_microvolt_per_K": {"300 K": -374, "600 K": -214, "900 K": -160}, "undoped_seebeck_coefficient_with_scattering_by_density_of_states_microvolt_per_K": {"300 K": -525, "600 K": -255, "900 K": -169}, "undoped_seebeck_coefficient_by_axis_microvolt_per_K": {"a": {"300 K": -212, "600 K": -134, "900 K": -102}, "b": {"300 K": -522, "600 K": -280, "900 K": -209}, "c": {"300 K": -524, "600 K": -273, "900 K": -194}}, "undoped_conductivity_over_relaxation_time_1e18_per_ohm_m_s": {"300 K": 0.0021, "600 K": 0.13, "900 K": 0.6}, "undoped_conductivity_over_relaxation_time_by_axis_1e18_per_ohm_m_s": {"a": {"300 K": 0.003, "600 K": 0.17, "900 K": 0.76}, "b": {"300 K": 0.0017, "600 K": 0.11, "900 K": 0.54}, "c": {"300 K": 0.0016, "600 K": 0.1, "900 K": 0.51}}, "undoped_carriers_of_each_sign_per_cm3": {"300 K": 3900000000000000.0, "600 K": 3.1e+17, "900 K": 1.8e+18}, "fermi_level_above_the_conduction_band_bottom_eV": {"300 K": [0.05, 0.22, null, null], "600 K": [0.01, 0.21, null, null], "900 K": [0.01, 0.18, null, null]}, "conductivity_mass_in_electron_masses": {"300 K": [0.069, 0.1, null, null], "600 K": [0.081, 0.11, null, null], "900 K": [0.097, 0.11, null, null]}, "seebeck_mass_in_electron_masses": {"300 K": [0.059, 0.075, null, null], "600 K": [0.065, 0.078, null, null], "900 K": [0.074, 0.083, null, null]}, "highest_power_factor_over_relaxation_time_1e10_W_per_m_K2_s": {"300 K": 0.87, "600 K": 2.5, "900 K": 4.6}, "doping_at_that_power_factor_per_cm3": {"300 K": 1e+18, "600 K": 5e+18, "900 K": 2e+19}, "seebeck_coefficient_at_that_power_factor_microvolt_per_K": {"300 K": -134, "600 K": -123, "900 K": -111}, "gap_of_these_bands_eV": 0.32}, "structure": {"cell": {"a": 4.126, "b": 7.275, "c": 6.785}, "sites": [["Hg", "2a", 0, 0.0999, 0], ["Zn", "2a", 0, 0.4208, 0.4967], ["Se", "2a", 0, 0.1036, 0.6089], ["Se", "2a", 0, 0.4406, 0.134]], "relaxed_in": "r²SCAN+rVV10", "starting_structure": "a calculated one from the Alexandria database"}, "ground_state": {"method": "r²SCAN+rVV10", "program": "dft", "energy_above_hull_meV_per_atom": 33, "magnetic_order": "none"}, "notes_on_the_results": {"notes": ["The undoped crystal's own electrons and holes change the coefficient by 10 μV/K or more up to 10¹⁸ per cm³ at 600 K and up to 10¹⁸ at 900 K, and the second set's often at heavier doping and lower temperature too. Those values hang on the gap, and on giving electrons and holes the same relaxation time. r²SCAN usually makes a gap too narrow. HSE06 gives these bands a gap of 0.81 eV.", "The bands have a gap of 0.32 eV, against a gap of 0.36 eV without spin–orbit coupling.", "Within 0.3 eV of their bottom, the conduction bands have minima at Γ (one valley).", "A null Seebeck coefficient at one doping is where the Fermi level would lie over 0.5 eV beyond the gap, which wasn't calculated.", "The remaining notes are on the crystal's structure and ground state.", "Another structure of this formula, one from Alexandria in space group I-42d, lies 17 meV per atom below the crystal.", "In r²SCAN+rVV10, a gap as narrow as this crystal's is often half the real one, or less."]}, "run_times": {"this_property": ["r²SCAN single point, 2 runs (8 atoms): 9 s (48 k-points) and 26 s (180 k-points) on 4 vCPUs (AMD EPYC).", "r²SCAN single point with band energies (8 atoms, 120 k-points, bands at 142 k-points): 21 s on 16 vCPUs (AMD EPYC).", "r²SCAN single point with band energies (8 atoms, 120 k-points, bands at 4 k-points): 10 s on 4 vCPUs (AMD EPYC).", "r²SCAN+SOC single point with band energies, 4 runs (8 atoms, 90 k-points): from 16 s (bands at 48 k-points) to 26 s (bands at 23 k-points) on 16 vCPUs, summing to 91 s.", "BoltzTraP2, band interpolation and Boltzmann transport (8 atoms, 10 bands, 136 irreducible k-points): 8 s on 4 vCPUs (AMD EPYC).", "BoltzTraP2, band interpolation and search for valleys (8 atoms, 10 bands, 136 irreducible k-points): 6 s on 4 vCPUs (AMD EPYC).", "Together these used 34 vCPU-minutes."]}}